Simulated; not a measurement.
{"material": "amorphous Zn₅₇Si₂₂Sn₂₁ oxide", "nominal_atomic_percent": {"O": 58.85, "Si": 9.05, "Sn": 8.64, "Zn": 23.46}, "how_its_cells_were_made": "The learned potential PET-MAD-S 1.6 cooled 6 melts of about 100 atoms (starting temperature 3600 to 4000 K) at 80 to 89 K/ps, with its pressure corrected to DFT's, to 45% of their starting temperature, and then to 300 K in a few ps. VASP, in r²SCAN+rVV10 without spin, then relaxed each glass's atoms and volume at 0 K. Springs kept the hot anions from pairing. So fast a quench leaves more disorder than a real glass has, and the composition may really crystallise or unmix.", "cell": "Number 6 of 6. One cell's values scatter about the glass's.", "atoms_in_the_cell": {"O": 59, "Si": 9, "Sn": 9, "Zn": 23}, "structure": {"method": "A learned potential's quench, last relaxed in r²SCAN+rVV10 by our DFT code.", "cubic_cell_side_angstrom": 10.672, "positions_angstrom": {"O": [[1.95, 3.45, 7.84], [9.08, 8.61, 0.91], [9.32, 2.34, 3.92], [5.85, 10.56, 7.28], [10.45, 5.63, 5.14], [9.47, 5.3, 1.25], [6.86, 6.72, 2.16], [5.28, 6.64, 10.09], [3.61, 9.73, 9.76], [8.13, 0.35, 0.81], [5.0, 4.35, 7.99], [5.14, 4.54, 2.2], [2.96, 1.17, 6.65], [1.83, 8.96, 2.17], [7.68, 9.5, 2.89], [10.15, 10.3, 2.63], [4.49, 0.16, 4.6], [4.46, 8.49, 1.71], [5.05, 1.35, 0.94], [9.95, 3.88, 9.32], [7.56, 2.26, 9.52], [10.6, 0.77, 6.68], [7.65, 3.1, 1.74], [1.53, 0.79, 1.59], [1.29, 5.77, 10.35], [8.73, 7.14, 9.33], [1.63, 0.16, 4.17], [6.57, 8.06, 7.65], [3.44, 2.57, 2.89], [8.78, 7.66, 5.22], [7.88, 0.34, 5.6], [2.84, 6.87, 8.46], [7.88, 4.49, 3.99], [0.79, 8.09, 5.49], [3.83, 8.91, 6.44], [9.91, 3.56, 6.54], [7.33, 2.66, 6.64], [6.32, 9.67, 9.71], [1.61, 1.85, 9.92], [0.61, 8.08, 9.39], [4.57, 1.5, 8.9], [4.55, 2.84, 5.58], [2.71, 6.48, 2.17], [1.8, 10.08, 7.88], [7.76, 5.38, 7.39], [6.01, 8.69, 4.73], [10.36, 7.24, 3.09], [3.35, 4.0, 0.0], [6.66, 2.08, 3.8], [0.04, 10.5, 10.29], [10.18, 2.27, 0.93], [2.69, 5.53, 5.81], [8.43, 9.95, 8.28], [1.23, 4.22, 2.16], [7.23, 4.76, 10.03], [3.5, 8.28, 4.07], [5.69, 5.98, 5.25], [0.52, 5.96, 7.76], [1.46, 2.98, 4.9]], "Si": [[4.49, 9.24, 4.97], [0.55, 1.22, 0.34], [1.33, 6.66, 9.0], [10.3, 7.2, 4.72], [8.77, 9.95, 1.81], [3.12, 8.02, 2.51], [7.91, 2.99, 3.33], [6.84, 9.57, 8.11], [1.12, 10.34, 2.7]], "Sn": [[1.07, 4.46, 6.29], [3.05, 1.71, 4.69], [6.9, 3.72, 8.25], [9.46, 8.92, 9.65], [9.11, 1.8, 6.01], [6.51, 0.88, 10.42], [3.84, 10.45, 7.87], [3.16, 4.42, 1.98], [8.85, 3.69, 0.27]], "Zn": [[0.93, 9.92, 6.07], [2.58, 7.35, 6.37], [5.34, 2.4, 2.5], [3.95, 5.42, 9.31], [9.44, 5.55, 8.5], [1.75, 9.59, 9.76], [0.32, 3.08, 3.3], [4.46, 4.76, 5.89], [3.58, 2.01, 10.5], [6.11, 5.52, 0.79], [8.74, 6.88, 1.99], [8.65, 4.84, 5.7], [3.85, 2.79, 7.54], [1.24, 3.89, 9.7], [8.01, 9.39, 4.78], [6.11, 8.41, 2.72], [0.59, 6.0, 1.65], [6.92, 7.13, 6.01], [1.28, 1.49, 7.83], [6.25, 5.48, 3.56], [6.92, 6.68, 9.02], [4.74, 8.41, 10.44], [6.1, 1.36, 5.58]]}}, "density": {"method": "The volume that VASP's r²SCAN+rVV10 gave after the learned potential's quench.", "known_error": "It was 4% from the measured density (root mean square) in 45 oxide glasses and dense films.", "g_per_cm3": 5.15}, "thermal_conductivity": {"method": "Calculated by the harmonic theory of Allen and Feldman, in r²SCAN+rVV10 without spin, by our plane-wave PAW DFT code. That relaxed the cell's atoms again at its volume, to 0.003 eV/Å, and found its force constants by perturbation theory, at 500 eV and Γ. They were interpolated to 4×4×4 wavevectors, with the long-ranged forces of the Born charges. A mode's diffusivity sums its couplings to the others by the heat flux, and we gave that sum's delta function a Gaussian's standard deviation of 1.1 meV, which is four spacings of the lower half of the modes. The modes have Bose–Einstein statistics, and the structure is frozen at every temperature. Anharmonicity, the long free paths of sound waves, any electrons' heat and a film's interfaces are left out.", "known_error": "It usually reads low, and it failed its check on films. For about 55 bulk oxide glasses at room temperature, it gave a median 0.8 of the measured value, and 0.65 to 1.1 for eight in ten. About a quarter of those were measured as diffusivities, which we multiplied by our own heat capacities. For 19 oxide and nitride films the median was 0.8 too, but that range was 0.5 to 1.6, and it predicted the changes between one laboratory's films no better than assuming none. In–Zn and In–Ga–Zn oxides read 0.45 to 0.75, and no oxide of Hf or Zr could be checked. Other temperatures are nearly unchecked, and the cold values can be much lower still, as Si₃N₄'s was at 100 K.", "at_300_k_w_per_m_k": 0.709, "along_x_y_and_z_at_300_k_w_per_m_k": [0.776, 0.713, 0.637], "by_temperature_w_per_m_k": {"100 K": 0.419, "150 K": 0.539, "200 K": 0.618, "250 K": 0.671, "300 K": 0.709, "400 K": 0.756, "500 K": 0.783, "600 K": 0.799}}, "dielectric_response": {"method": "Perturbation theory in r²SCAN+rVV10 by our DFT code, on a shifted 2×2×2 mesh, with the ions' part from the harmonic modes at Γ. One soft mode can dominate that part in a cell.", "known_error": "These weren't themselves checked against measurements. In 356 oxide cells both constants were a median 2% above those of a method in VASP, whose static constant erred by about 25% against measured oxides. That one was 1.6 to 1.8 times too high for five of nine films with much La or Zr, and only 0.4 to 0.6 of the four highest measured constants, those of Nb₂O₅, SrTa₂O₆, LaLuO₃ and a bismuth borate.", "electronic_dielectric_constant": 3.61, "static_dielectric_constant": 11.2, "mean_born_charges_e": {"O": -1.93, "Si": 3.34, "Sn": 3.88, "Zn": 2.13}}, "run_times": ["r²SCAN+rVV10 relaxation, perturbation theory with a field and Allen–Feldman sums in our DFT code (100 atoms): 578 s on 16 vCPUs (AMD EPYC)."]}